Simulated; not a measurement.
{"formula": "Hf3RuN", "space_group": "Cmcm", "property": "optical response and colour of a metal", "method": {"name": "r²SCAN", "program": "dft", "known_error": "In our tests on 21 metals, its reflectance near 633 nm missed the measured one by 4 percentage points in the median, but by 19 to 28 in copper, TiN and AuAl₂, and in an earlier test by 38 in VN."}, "notes": ["The spectrum is that of independent particles, without local fields or spin–orbit coupling. The free electrons' damping isn't calculated, but taken as 0.1 eV. The transitions between bands are smeared by 0.1 eV, and their lifetimes, which would smooth peaks and dips, are left out.", "A reflectance is a flat surface's at normal incidence, and the colour is that of its mirror reflection in daylight. They and ε are means over polarisations. The film is free-standing and has that mean ε, and the sunlight is AM1.5G. The sphere is far smaller than the wavelength, and a value for a range is a mean over photon energy.", "The lowest plasmon is taken as the first energy at which ε₁ rises through zero with an ε₂ under 2, or under 5 if that zero is sharp. The strongest peak of energy loss can lie far higher. Over 8 eV ε₁ often grazes zero, so the plasmon can be many eV wide, and another zero could have counted. Its energy hasn't been tested against measurement."], "values": {"unscreened_plasma_energy_of_free_electrons_eV": 2.7, "least_unscreened_plasma_energy_over_polarisations_eV": 1.73, "polarisation_of_plasmon_and_onset": "along a", "lowest_plasmon_eV": 15.13, "interband_onset_eV": null, "reflectance_percent": {"450 nm": 46, "550 nm": 49, "633 nm": 50, "650 nm": 50}, "permittivity_at_633_nm": {"ε1": 3.3, "ε2": 19}, "interband_ε2": {"0.5 eV": 55, "0.75 eV": 39, "1 eV": 31, "1.25 eV": 25, "1.5 eV": 25, "2 eV": 18, "3 eV": 15, "5 eV": 9.0}, "colour_CIELAB": {"L*": 75, "a*": 0, "b*": 2, "C*": 2}, "sunlight_absorbed_by_an_opaque_piece_percent": 47, "daylight_through_a_10_nm_film_percent": 25, "width_of_hyperbolic_range_eV": 0.0, "absorption_of_a_small_sphere_in_water_um2_per_um3": {"400 to 700 nm": 14, "700 to 1350 nm": 5.2}, "mean_interband_ε2_from_800_to_2500_nm": 34}, "structure": {"cell": {"a": 3.25, "b": 11.496, "c": 8.665}, "sites": [["Hf", "4c", 0, 0.055, 0.25], ["Hf", "8f", 0, 0.3682, 0.0583], ["Ru", "4c", 0, 0.7432, 0.25], ["N", "4a", 0, 0, 0]], "relaxed_in": "r²SCAN", "starting_structure": "a calculated one, made by putting other elements into a structure from the Materials Project or the Crystallography Open Database and relaxing it with the learned potential PET-OMat"}, "ground_state": {"method": "r²SCAN", "program": "dft", "energy_above_hull_meV_per_atom": 62, "magnetic_order": "none"}, "notes_on_the_results": {"notes": ["The free electrons' plasma energy is 2.70 eV (3.5 along a, 1.7 along b and 2.5 along c). The plasmon is given for light polarised along a, where the crystal conducts best. That polarisation's ε₁ first rises through zero at 0.68 eV, but with an ε₂ of 41 that is too damped to count as a plasmon. The lowest zero that is sharp, or has little loss, is the plasmon at 15.13 eV.", "For light polarised along a, the ε₂ of the transitions between bands is already over 1 at 0.3 eV, the lowest energy that is looked at, so no onset is given. A clear window, in which it stays under 1 just above the plasmon, is looked for only where the plasmon lies under 5 eV.", "At 633 nm, depending on the polarisation, it reflects 53% along a, 48% along b and 49% along c, a contrast of 5 points.", "The absorption of a small sphere of it in water has no strong, clear peak between 0.5 and 5 eV, but rises to 47 μm² per μm³ by 5 eV. The sphere's plasmon needs ε₁ near −3.5 and a small ε₂.", "From 2.27 eV to 3.15 eV, ε₁ is negative for one polarisation and positive for another, and that is the widest of several such stretches. But to count as hyperbolic it has to be larger in size than ε₂ in both, and no such range is 0.05 eV wide. Within that stretch it comes nearest at 2.84 eV, where ε is −2.4 + 14i along a, 4.4 + 14i along b and 6.3 + 15i along c."]}, "run_times": {"this_property": ["r²SCAN single point with independent-particle optics (10 atoms, 432 k-points, 216-point k-mesh for the optics, 189 bands, k·p interpolation between the k-points): 3.5 min on 4 vCPUs (AMD EPYC)."]}}